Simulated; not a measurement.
{"formula": "Sc2Nb3Si4", "space_group": "Pnma", "property": "surface energy and work function", "of": {"face": "(1 0 0)", "terminations": ["Si, with 4 Sc at 0.27 Å beneath it as cut", "Nb3Si2, with Si at 0.28 Å beneath it as cut"]}, "method": {"name": "r²SCAN on a slab", "program": "dft", "known_error": "In our r²SCAN tests, work functions were 0.2 eV too low on average and up to 0.7 (37 faces of 16 crystals), and five elements' mean surface energies within 21% of measurement; compounds' are untested."}, "notes": ["The surface stress is rough: in our test on one face of a metal, it went from 0.8 to 1.9 N/m with the mesh and the thickness.", "The slab's two sides differ, so its energy and stress are their means, and any pair of numbers is in the order of the terminations.", "The slab is bare and stoichiometric. A learned potential (PET-OMat) chose its cut and starting positions, from which r²SCAN relaxed it, with its middle held. A reconstruction may have been missed, and no other thickness was tried."], "structure": {"cell": {"a": 6.697, "b": 13.108, "c": 6.894}, "sites": [["Sc", "8d", 0.0028, 0.0963, 0.1744], ["Nb", "4c", 0.3383, 0.25, 0.9943], ["Nb", "8d", 0.1635, 0.1253, 0.6761], ["Si", "4c", 0.2061, 0.25, 0.3646], ["Si", "4c", 0.4603, 0.25, 0.6131], ["Si", "8d", 0.1671, 0.5392, 0.4677]], "relaxed_in": "r²SCAN", "starting_structure": "a calculated one from the Materials Project", "slab": {"atoms": 72, "thickness_A": 13.4, "surface_cell": {"a": 6.89, "b": 13.11, "gamma": 90.0}}}, "values": {"mean_surface_energy_J_per_m2": 2.31, "work_function_eV": [3.38, 4.23], "mean_tensile_surface_stress_averaged_over_directions_N_per_m": 1.8, "outer_atoms_move_out_from_slab_middle_A": [{"Si": 0.08}, {"Si": -0.04, "Nb": {"least": -0.19, "greatest": -0.07}}]}, "ground_state": {"method": "r²SCAN", "program": "dft", "energy_above_hull_meV_per_atom": 0, "magnetic_order": "none"}, "notes_on_the_results": {"notes": ["The cut breaks 13.3 Nb–Si (2.58 to 2.75 Å), 13.3 Sc–Si (2.73 to 3.03 Å), 11.1 Sc–Nb (3.24 to 3.62 Å), 8.9 Nb–Nb (2.97 to 3.50 Å), 4.4 Sc–Sc (3.51 Å) and 3.3 Si–Si (2.42 to 2.50 Å) bonds per nm², for the two new faces together.", "Another cut of this face gives 2.35 J/m²."]}, "run_times": {"this_property": ["The learned potential PET-OMat, first guess at the structure, which DFT may not use (36 atoms): 7 s on 4 vCPUs (Intel Xeon).", "The learned potential PET-OMat, screening and relaxations of candidate slabs, 4 runs: from 72 s (at most 112 atoms, 1 face) to 3.4 min (at most 112 atoms, 12 faces) on 16 vCPUs (AMD EPYC), summing to 7.3 min.", "r²SCAN relaxation in a fixed cell, 5 runs (cell with vacuum): from 27 s (36 atoms, 36 k-points, 5 steps) to 3.0 min (72 atoms, 18 k-points, 7 steps) on 16 vCPUs, summing to 7.2 min.", "r²SCAN single point, 2 runs (36 atoms): 3.2 min (360 k-points) and 6.8 min (72 k-points, cell with vacuum) on 4 vCPUs.", "r²SCAN single point, 6 runs: from 41 s to 4.4 min (both of those: 72 atoms, 40 k-points, cell with vacuum) on 16 vCPUs, summing to 9.8 min.", "Together these used 7.2 vCPU-hours.", "These runs were for 5 cuts of its faces together."]}}